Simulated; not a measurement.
{"formula": "La2Rh3ZnSb4", "space_group": "P-4m2", "property": "Mössbauer parameters", "of": {"nucleus": "121Sb"}, "method": {"name": "r²SCAN", "program": "dft", "known_error": "In our tests its isomer shifts missed 16 measured ones by 0.5 mm/s on average, and its quadrupole couplings missed 83 measured ones of various elements, three of them Sb's, by 10% in the median."}, "notes": ["The parameters are for atoms at rest. Velocities are for the γ ray of 37.13 keV. The coupling is eQVzz, for the ground level's tabulated quadrupole moment Q of −543 mb (Stone, IAEA, INDC(NDS)-0833, 2021). A site's number counts its element's sites in the structure's order.", "The isomer shift is against InSb, from the density at the nucleus by a straight line that is fitted to the measured shifts of 16 sites. In our tests that line put InSb itself at +0.47 mm/s, and not at zero. How well it ranks similar crystals hasn't been tested.", "Spin–orbit coupling is left out, which can move the gradients at and beside Sb. In our tests it moved some heavy elements' by next to nothing, and Bi's in Bi₂Se₃ by over half."], "values": {"sites": {"Sb1": {"isomer_shift_mm_per_s": 1.42, "quadrupole_coupling_mm_per_s": 6.42, "Vzz_1e21_V_per_m2": -14.7, "asymmetry": 0, "Vzz_axis": "along c"}, "Sb2": {"isomer_shift_mm_per_s": 1.18, "quadrupole_coupling_mm_per_s": 7.25, "Vzz_1e21_V_per_m2": -16.5, "asymmetry": 0, "Vzz_axis": "along c"}, "Sb3": {"isomer_shift_mm_per_s": 1.83, "quadrupole_coupling_mm_per_s": -4.04, "Vzz_1e21_V_per_m2": 9.21, "asymmetry": 0.57, "Vzz_axis": "at right angles to c"}}, "mean_isomer_shift_mm_per_s": 1.56}, "structure": {"cell": {"a": 4.578, "c": 10.569}, "sites": [["La", "2g", 0, 0.5, 0.251], ["Rh", "1a", 0, 0, 0], ["Rh", "2g", 0, 0.5, 0.619], ["Zn", "1b", 0.5, 0.5, 0], ["Sb", "1c", 0.5, 0.5, 0.5], ["Sb", "1d", 0, 0, 0.5], ["Sb", "2g", 0, 0.5, 0.8648]], "relaxed_in": "r²SCAN", "starting_structure": "a calculated one from the Alexandria database"}, "ground_state": {"method": "r²SCAN", "program": "dft", "energy_above_hull_meV_per_atom": 69, "magnetic_order": "none"}, "notes_on_the_results": {"notes": ["By Löwdin's projections, Sb1's valence shell holds 1.53 s and 3.36 p electrons, of which the p orbital along the axis of Vzz holds 1.24 electrons, and the two across it 1.06 each on average; Sb2's valence shell holds 1.54 s and 3.34 p electrons, of which the p orbital along the axis of Vzz holds 1.25 electrons, and the two across it 1.04 each on average; Sb3's valence shell holds 1.57 s and 3.76 p electrons, of which the p orbital along the axis of Vzz holds 1.28 electrons, and the two across it 1.24 each on average. These counts move charge from anions to cations, so they compare only between sites with like neighbours, and to about 0.03 electron. In our tests such counts followed large changes of a gradient, but not always those of about 10%. In a few test crystals an s electron was worth about −19 mm/s of shift, and a p electron +1."]}, "run_times": {"this_property": ["r²SCAN single point with electric field gradients (10 atoms, 1,800 k-points): 35 s on 16 vCPUs (AMD EPYC).", "r²SCAN single point with electric field gradients (10 atoms, 800 k-points): 51 s on 4 vCPUs (AMD EPYC).", "r²SCAN single point (10 atoms, 384 k-points): 38 s on 4 vCPUs (AMD EPYC).", "Together these used 15 vCPU-minutes."]}}